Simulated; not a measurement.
{"formula": "CuAu2F8", "space_group": "P-1", "property": "altermagnetism and spin splitting", "method": {"name": "r²SCAN+U+rVV10 (U = 3 eV on Cu)", "program": "dft", "known_error": "Its classing of a given order agreed with a second analysis for all 137 antiferromagnets in our tests, so it is as sure as the calculated order and structure."}, "notes": ["In the calculated order, spins are opposed in all of the Cu–Cu pairs at 5.15 Å and in none at 5.40 Å. The real crystal's pattern can be another.", "The values leave out spin–orbit coupling.", "The remaining notes are on the crystal's structure and ground state.", "In our tests on five chlorides and bromides, the gap in r²SCAN with a U was up to 1.5 eV too narrow. We have tested no fluoride, whose gap may be several eV too narrow.", "With spin–orbit coupling a gap in r²SCAN+U+rVV10 is usually too narrow, so it needn't be nearer the real one than the gap without.", "r²SCAN+U+rVV10 can choose the wrong magnetic order, or give one to a crystal that really has none.", "Where Cu is beyond divalent, the gap and the moments can be false: r²SCAN with a U gave both to LaCuO₃, whose films are paramagnetic metals (Wang et al., arXiv:2504.07369, 2025)."], "structure": {"cell": {"a": 5.398, "b": 5.151, "c": 5.576, "alpha": 83.22, "beta": 71.2, "gamma": 82.31}, "sites": [["Cu", "1a", 0, 0, 0], ["Au", "2i", 0.3496, 0.2543, 0.3263], ["F", "2i", 0.0589, 0.247, 0.6382], ["F", "2i", 0.11, 0.2736, 0.1213], ["F", "2i", 0.3473, 0.7729, 0.9804], ["F", "2i", 0.4138, 0.7527, 0.4817]], "relaxed_in": "r²SCAN+U+rVV10 (U = 3 eV on Cu)", "starting_structure": "a calculated one from the Alexandria database"}, "values": {"is_altermagnet": false, "largest_spin_moment_within_a_sphere_μB": 0.8}, "ground_state": {"method": "r²SCAN+U+rVV10", "program": "dft", "energy_above_hull_meV_per_atom": 15, "magnetic_order": "antiferromagnetic"}, "notes_on_the_results": {"notes": ["It isn't an altermagnet, since a translation takes one spin's atoms to the other's, which makes the two spins' bands the same at every k-point. None of the orders that were searched is one.", "The remaining notes are on the crystal's structure and ground state.", "The crystal lies 15 meV per atom above another structure of this formula, one built by analogy with a form of AgAu₂F₈, in space group P2_1/c."]}}